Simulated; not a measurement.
{"subject": "Diffusion of one Cu adatom on Cu(111) with Pb in a quarter of its top layer", "series": ["Adatoms on Cu(111) with Pb in a quarter of its top layer, in which the adatom changes", "Cu adatoms on Cu(111), with a solute in a quarter of its top layer, in which the solute changes"], "substrate": "The cell has Cu₆₀Pb₄ and one adatom, in 10.07 × 10.07 Å at 60°, and is 21.7 Å high. It was cut from the fcc crystal (a = 3.561 Å in r²SCAN+rVV10), with close-packed rows along x, and its lowest 32 atoms are held. The added element's arrangement is a chosen model, p(2×2), and wasn't compared with others, such as mixed, clustered or misfitted ones. The clean slab was relaxed in each semilocal method, also from one random shake, which found nothing lower by over 0.02 eV. No other reconstruction was tried, whatever the real face does.", "method": {"r²SCAN+rVV10": "Plane-wave PAW in the DFT code, with a cutoff of 450 eV (the middle of a smooth one), 3 × 3 k-points centred on Γ, Gaussian smearing of 0.15 eV extrapolated to zero, and a dipole correction. Sites and saddles were run without spin, unless a test of each found a lower magnetic state. Each site and saddle is converged to 0.03 eV/Å on DFT's own forces, and each saddle's DFT curvature along its path is negative or nearly zero, unless a doubt says otherwise. Forces had an SCF tolerance of 1e-6 eV an atom, which is looser than the default. Each energy had the default, and the program's search for lower electronic states.", "PBEsol": "Converged in the same way at its own lattice constant (+0.1%), with a cutoff of 420 eV. Its points began at r²SCAN+rVV10's, and it had no search of its own for other sites or paths.", "RPBE": "Converged in the same way at its own lattice constant (+3.2%), with a cutoff of 420 eV. Its points began at r²SCAN+rVV10's, and it had no search of its own for other sites or paths.", "search": "The learned potential PET-MAD-S v1.6.0 and then PET-OMAD-S v1.0.0, corrected to this case's 32 r²SCAN+rVV10 points, proposed the structures. From 10 unlike places it found 2 sites and traced 1 path between sites, and 5 exchanges with one surface atom, of which DFT followed the lowest if it came within about 0.6 eV of the hops. Every energy here is DFT's, but which sites a saddle joins, and the stability of each point in other directions, rest on that corrected potential.", "left_out": "The energies have no zero-point or thermal part, and no spin–orbit coupling. The cell is neutral, and the surface has no defects but those named."}, "known_errors": ["No measurement on a strained, capped, alloyed or partly covered metal was compared. Against 87 measured barriers on flat faces, mostly of metals, r²SCAN+rVV10's median error is 26% (0.08 eV), more often too high than too low, which misses our mark of 20%. Between cases that share an adatom or a substrate and differ by over 0.1 eV, it has the right order in 169 of 186 pairs, with a mean error of 47% of the mean difference. The measurements have errors too, and those of different laboratories sometimes differ severalfold. On the 67 that all three have, the median errors are 25% in r²SCAN+rVV10, 26% in PBEsol and 19% in RPBE.", "Against 26 measured adsorption energies of metal atoms, nearly all on metals, r²SCAN+rVV10's median error is 26% (0.53 eV; always guessing the measured median gives 15%), and it binds too strongly in 21. That misses our mark of 10%.", "A harder search from other starts, begun on another potential, was made for 24 random cases of this sort. It changed none of 31 barriers by over 0.03 eV, and 2 more had a value in only one of the searches. Rearranged structures are only met by chance, and it met one over 0.1 eV below the usual search's lowest in 1 of those cases. In one its lowest site was 1.6 eV (20%) higher.", "In 15 random cases on flat metals, two more layers with a finer k-mesh and more vacuum changed barriers by a mean of 0.01 eV (2% of their mean size) and at most 0.03 eV, and adsorption energies by a mean of 0.04 eV (1% or less of their mean size) and at most 0.14 eV. In 1 case the larger cell gave no barrier. In one more the two cells' lowest sites were unlike structures, 2.8 eV apart.", "In 11 random cases on flat metals, a wider cell changed barriers by a mean of 0.01 eV (3% of their mean size) and at most 0.07 eV, and adsorption energies by a mean of 0.04 eV (1% of their mean size) and at most 0.11 eV. In one more the two cells' lowest sites were unlike structures, 1.1 eV apart."], "meanings": "An adsorption energy is from the clean slab and the free atom, and is negative where the atom binds. A barrier for hopping is the highest saddle on the lowest route that was found from the adatom's lowest site to a copy of it, less that site's energy. A structure counts as rearranged, and not as a site, if an atom of the slab has left its place, or if the adatom lies over 2 Å below where it would touch the slab from above (by covalent radii). In an exchange the adatom takes a surface atom's place, and that atom becomes the adatom. Its barrier also counts from the lowest site.", "energies_eV": {"barrier for hopping, in the easiest direction": {"r²SCAN+rVV10": 0.504, "PBEsol": 0.516, "RPBE": 0.432}, "barrier for exchange with a surface atom": {"r²SCAN+rVV10": 0.951, "PBEsol": 0.991, "RPBE": 0.767}, "adsorption energy": {"r²SCAN+rVV10": -3.198, "PBEsol": -3.164, "RPBE": -2.309}}, "agreement_between_methods": ["The barrier for hopping spans 0.084 eV among these 3 methods, or 17% of their mean size.", "The adsorption energy spans 0.889 eV among these 3 methods, or 31% of their mean size.", "Of the easiest hop and exchange, the easiest hop is lower in r²SCAN+rVV10, PBEsol and RPBE.", "They agree on the sign of each energy that more than one of them gives."], "rates_per_second": {"about": "At 25, 100, 250 and 400 °C, for crossing one copy of that saddle from the site that its barrier counts from, by transition-state theory with no tunnelling or recrossing. Every method takes r²SCAN+rVV10's prefactors, which treat the adatom alone, on a held slab, as a quantum harmonic oscillator. The prefactors haven't been checked against measurements, and an error of 0.1 eV in a barrier changes a rate 49-fold at 25 °C and 5.6-fold at 400 °C.", "hopping, in the easiest direction": {"prefactor": "2.6e12, 2.6e12, 2.6e12, 2.6e12 (from vibrations of 3.0, 3.0 and 5.5 THz at the site, and 3.4 and 5.6 THz across the saddle)", "r²SCAN+rVV10": "7.8e3, 4.0e5, 3.6e7, 4.3e8", "PBEsol": "4.9e3, 2.8e5, 2.7e7, 3.5e8", "RPBE": "1.3e5, 3.8e6, 1.8e8, 1.5e9", "fastest_over_slowest": "26, 14, 6.4, 4.3"}, "exchange with a surface atom": {"prefactor": "2.6e12, 2.6e12, 2.6e12, 2.6e12 (assumed to be that for hopping in the easiest direction, so these rates may be tenfold off or more)", "r²SCAN+rVV10": "2.2e-4, 3.7e-1, 1.8e3, 1.9e5", "PBEsol": "4.6e-5, 1.1e-1, 7.3e2, 9.8e4", "RPBE": "2.8e-1, 1.1e2, 1.0e5, 4.6e6", "fastest_over_slowest": "6.1e3, 1.1e3, 1.4e2, 48"}}, "routes_in_r²SCAN+rVV10": {"barrier for hopping, in the easiest direction": "Routes of this height span the whole plane. On the corrected potential one of them has 2 moves, of 2.9 and 2.9 Å, and advances by (-2.5, 4.4) Å.", "barrier for exchange with a surface atom": "On the corrected potential the Pb atom that is pushed out ends 5.0 Å from where the adatom was."}, "sites_and_saddles_in_r²SCAN+rVV10": {"lowest site": {"place": "an fcc hollow (above no atom of the second layer)", "nearest_neighbours_A": "3 Cu at 2.37, 3 Pb at 2.99", "height_over_the_clean_slab's_outermost_atom_A": 0.79, "most_displaced_atom_of_the_slab": "Pb, by 0.10 Å", "adatom's_Bader_charge_e": -0.01, "adatom's_Hirshfeld_moment_muB": 0.0, "change_in_the_work_function_eV": -0.15, "atoms_around_the_adatom_A": "Cu 0.00 0.00 0.00; Cu -1.29 -0.75 -1.84; Cu 1.30 -0.75 -1.84; Cu 0.00 1.50 -1.84; Pb 0.00 -2.91 -0.69; Pb -2.52 1.46 -0.69; Pb 2.52 1.46 -0.69; Cu 0.00 -1.47 -3.82; Cu 1.28 0.74 -3.82; Cu -1.27 0.74 -3.82"}, "saddle of the hop": {"energy_over_the_lowest_site_eV": 0.504, "place": "the site atop an atom", "nearest_neighbours_A": "1 Cu at 2.24, 1 Pb at 2.71, 1 Pb at 2.72", "height_over_the_clean_slab's_outermost_atom_A": 1.02, "most_displaced_atom_of_the_slab": "Cu, by 0.21 Å", "adatom's_Bader_charge_e": 0.05, "adatom's_Hirshfeld_moment_muB": 0.0, "change_in_the_work_function_eV": -0.16, "adatom's_rough_share_of_the_motion_along_the_path": 0.94, "atoms_around_the_adatom_A": "Cu 0.00 0.00 0.00; Cu 0.00 0.01 -2.24; Pb 1.28 -2.24 -0.83; Pb -1.30 2.23 -0.83; Cu 2.48 -0.03 -2.00; Cu -1.23 -2.16 -2.00; Cu 1.21 2.17 -2.00; Cu -2.49 0.02 -2.00"}, "saddle of the exchange": {"energy_over_the_lowest_site_eV": 0.951, "nearest_neighbours_A": "1 Cu at 2.26, 1 Cu at 2.47, 1 Cu at 2.51, 1 Pb at 2.51", "height_over_the_clean_slab's_outermost_atom_A": 0.53, "most_displaced_atom_of_the_slab": "Pb, by 1.64 Å, with its neighbours 1 Cu at 2.51, 1 Cu at 2.54, 1 Cu at 2.81, 1 Cu at 2.93 Å", "adatom's_Bader_charge_e": -0.07, "adatom's_Hirshfeld_moment_muB": 0.0, "change_in_the_work_function_eV": -0.06, "adatom's_rough_share_of_the_motion_along_the_path": 0.56, "atoms_around_the_adatom_A": "Cu 0.00 0.00 0.00; Cu 0.78 1.28 -1.69; Cu -1.69 1.04 -1.47; Cu 1.78 -0.98 -1.46; Pb -1.08 -2.22 0.48; Cu -2.95 -1.08 -1.47; Cu 0.63 -3.17 -1.52; Cu -0.55 0.40 -3.57; Cu -0.55 3.36 -1.54; Cu 3.24 1.14 -1.54; Pb 1.95 3.28 -0.38; Cu 0.69 -1.76 -3.54; Cu 1.98 0.42 -3.59; Cu -1.88 -3.33 -1.66"}, "end of the exchange": {"nearest_neighbours_A": "2 Cu at 2.48, 4 Cu at 2.50, 1 Cu at 2.54, 2 Cu at 2.55, 1 Pb at 3.01", "height_over_the_clean_slab's_outermost_atom_A": -0.94, "most_displaced_atom_of_the_slab": "Pb, by 2.44 Å, with its neighbours 2 Cu at 2.64, 1 Cu at 3.01, 1 Cu at 3.14 Å", "place": "in the place of the atom that it pushed out", "adatom's_Bader_charge_e": -0.05, "adatom's_Hirshfeld_moment_muB": 0.0, "change_in_the_work_function_eV": -0.05, "atoms_around_the_adatom_A": "Cu 0.00 0.00 0.00; Cu 2.48 0.03 -0.05; Cu -2.48 0.03 -0.05; Cu 1.30 -2.13 -0.13; Cu -1.30 -2.13 -0.13; Cu -1.24 2.17 -0.06; Cu 1.24 2.17 -0.06; Cu 0.00 1.48 -2.07; Cu -1.26 -0.70 -2.11; Cu 1.26 -0.70 -2.11; Pb 0.00 -2.08 2.17; Cu 0.00 -2.89 -2.11; Cu 2.52 1.48 -2.09; Cu -2.52 1.48 -2.09"}, "other site 1": {"energy_over_the_lowest_site_eV": 0.017, "place": "an hcp hollow (above an atom of the second layer)", "nearest_neighbours_A": "3 Cu at 2.38, 1 Pb at 2.99, 2 Pb at 3.00", "height_over_the_clean_slab's_outermost_atom_A": 0.8, "most_displaced_atom_of_the_slab": "Pb, by 0.10 Å", "adatom's_Bader_charge_e": 0.0, "adatom's_Hirshfeld_moment_muB": 0.0, "change_in_the_work_function_eV": -0.15, "atoms_around_the_adatom_A": "Cu 0.00 0.00 0.00; Cu 1.29 0.75 -1.85; Cu 0.00 -1.49 -1.85; Cu -1.29 0.75 -1.85; Pb 0.00 2.91 -0.70; Pb 2.52 -1.46 -0.70; Pb -2.52 -1.46 -0.71; Cu 0.00 0.00 -3.85"}}, "clean_surface": {"work_function_eV": {"r²SCAN+rVV10": 4.14, "PBEsol": 4.09, "RPBE": 3.82}}, "free_atom": {"moment_muB": {"r²SCAN+rVV10": 1.0, "PBEsol": 1.0, "RPBE": 1.0}}, "run_times": ["r²SCAN+rVV10 relaxation of a bulk metal in the DFT code (1 atoms): 8 s on 8 vCPUs (AMD EPYC).", "r²SCAN+rVV10 relaxation of a clean slab (64 atoms): 339 s on 16 vCPUs (AMD EPYC).", "search for sites and paths on the learned potential PET-MAD-S v1.6.0 (65 atoms): 282 s on 8 vCPUs (AMD EPYC).", "r²SCAN+rVV10 single points that steer the search in the DFT code, 5 runs (65 atoms): 46 to 338 s each on 16 vCPUs (AMD EPYC, Intel Xeon).", "search for sites and paths on the learned potential PET-OMAD-S v1.0.0, corrected to the DFT points so far, 5 runs (65 atoms): 221 to 578 s each on 8 vCPUs (AMD EPYC, Intel Xeon).", "r²SCAN+rVV10 points that settle a minimum, and its search for lower states, in the DFT code, 4 runs (65 atoms): 328 to 619 s each on 16 vCPUs (AMD EPYC, Intel Xeon).", "r²SCAN+rVV10 points that settle a saddle, and its search for lower states, in the DFT code, 3 runs (65 atoms): 334 to 476 s each on 16 vCPUs (AMD EPYC, Intel Xeon).", "r²SCAN+rVV10 single point of a clean slab, with the search for lower states, in the DFT code (64 atoms): 414 s on 16 vCPUs (AMD EPYC).", "r²SCAN+rVV10 states of a free atom in the DFT code (1 atoms): 31 s on 8 vCPUs (AMD EPYC).", "r²SCAN+rVV10 single points for the adatom's vibrations in the DFT code, 2 runs (65 atoms): 227 to 363 s each on 16 vCPUs (Intel Xeon).", "PBEsol relaxation of a bulk metal in the DFT code (1 atoms): 7 s on 8 vCPUs (AMD EPYC).", "PBEsol relaxation of a clean slab, 2 runs (64 atoms): 18 to 357 s each on 16 vCPUs (AMD EPYC, Intel Xeon).", "PBEsol single point of a clean slab, with the search for lower states, in the DFT code (64 atoms): 309 s on 16 vCPUs (Intel Xeon).", "PBEsol states of a free atom in the DFT code (1 atoms): 11 s on 8 vCPUs (AMD EPYC).", "PBEsol points that settle a minimum, and its search for lower states, in the DFT code, 2 runs (65 atoms): 141 to 145 s each on 16 vCPUs (AMD EPYC).", "PBEsol points that settle a saddle, and its search for lower states, in the DFT code, 2 runs (65 atoms): 164 to 198 s each on 16 vCPUs (AMD EPYC).", "RPBE relaxation of a bulk metal in the DFT code (1 atoms): 6 s on 8 vCPUs (AMD EPYC).", "RPBE relaxation of a clean slab, 2 runs (64 atoms): 18 to 166 s each on 16 vCPUs (AMD EPYC).", "RPBE single point of a clean slab, with the search for lower states, in the DFT code (64 atoms): 341 s on 16 vCPUs (Intel Xeon).", "RPBE states of a free atom in the DFT code (1 atoms): 11 s on 8 vCPUs (AMD EPYC).", "RPBE points that settle a minimum, and its search for lower states, in the DFT code, 2 runs (65 atoms): 264 to 333 s each on 16 vCPUs (Intel Xeon).", "RPBE points that settle a saddle, and its search for lower states, in the DFT code, 2 runs (65 atoms): 362 to 422 s each on 16 vCPUs (Intel Xeon)."]}